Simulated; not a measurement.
{"formula": "Ti2FeCo3", "space_group": "R-3m", "property": "magnetic moments under pressure", "method": {"name": "r²SCAN, from cells of slightly less and more volume with the shape and atoms relaxed, at 0 K", "program": "dft", "known_error": "In our tests of r²SCAN on three strongly magnetic metals, the net moment's fall with pressure was within 12% of the measured one in two of them, but three times too small in YFe₂, and in 29 crystals whose d ln m/d ln V was 1 or more, another meta-GGA found no magnetic order in half, and typically differed by a factor of two in the rest."}, "notes": ["The remaining notes are on the crystal's structure and ground state.", "r²SCAN puts the magnetic metals Cr, Fe and Co too low in energy beside many of their compounds, so one that has been made can seem unstable, most of all where that element is among its competing phases.", "r²SCAN can give a metal moments that are too large, or that the real one lacks, and can choose the wrong order."], "structure": {"cell": {"a": 4.783, "c": 11.543}, "sites": [["Ti", "6c", 0, 0, 0.3746], ["Fe", "3a", 0, 0, 0], ["Co", "9d", 0.5, 0, 0.5]], "relaxed_in": "r²SCAN", "starting_structure": "a guess, made by putting other elements into another crystal's structure, and relaxing or resizing it with learned potentials"}, "values": {"log_moment_slope_with_log_volume": 1.41, "hydrostatic_bulk_modulus_GPa": 164}, "ground_state": {"method": "r²SCAN", "program": "dft", "energy_above_hull_meV_per_atom": 109, "magnetic_order": "ferrimagnetic"}, "notes_on_the_results": {"notes": ["With 2% less and more volume (steps of 0.02 in ln V), and the shape and atoms relaxed, in the same magnetic order, the pressure changes by +3.41 and −3.16 GPa, which is a bulk modulus of 164 GPa. Each 1% of volume changes a by 0.34% and c by 0.32%.", "The integral of the spin density's size, which is 1.66 μB per atom, changes by −2.88% when squeezed and by +2.75% when stretched, so d ln m/d ln V is 1.41. The net moment changes by −0.105 and +0.075 μB per formula unit."]}, "run_times": {"this_property": ["r²SCAN relaxation in a fixed cell, 5 runs (6 atoms, 11×11×11 k-mesh, spin-polarised): from 16 s to 31 s (both of those: 3 steps) on 16 vCPUs (Intel Xeon), summing to 1.9 min."]}}